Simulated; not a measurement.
{"formula": "NbVP", "space_group": "Pnma", "property": "dilute substitutional solute", "of": {"solute": "Si"}, "method": {"name": "r²SCAN supercell, relaxed in a fixed cell and corrected for its strain", "program": "dft", "known_error": "In pure non-magnetic metals, plain r²SCAN missed 22 measured heats of solution by 0.13 eV on average and up to 0.5, 32 changes of volume by 0.6 Å³ and up to 3.8, with transition metals' the worst, and 18 bindings with a vacancy by 0.07 eV and up to 0.2, and all three heats at saturation were 0.3 to 0.7 eV too high; no compound was checked."}, "notes": ["One atom of Si took the place of one of P or V or Nb in a supercell of 48 atoms that repeats every 9.3 Å, and the atoms were relaxed in the fixed cell. Each of three unlike sites was calculated."], "values": {"replaces": "P", "heat_of_solution_from_its_element_eV": -1.98, "chemical_potential_of_the_replaced_atom_for_that_heat_from_its_element_eV": -2.75, "heat_of_solution_at_saturation_eV": -0.07, "change_of_volume_Å3_per_solute_atom": 2.1}, "structure": {"cell": {"a": 6.39, "b": 3.403, "c": 7.693}, "sites": [["Nb", "4c", 0.039, 0.25, 0.1679], ["V", "4c", 0.1361, 0.25, 0.5573], ["P", "4c", 0.2604, 0.25, 0.8605]], "relaxed_in": "r²SCAN", "starting_structure": "a calculated one from the Materials Project"}, "ground_state": {"method": "r²SCAN", "program": "dft", "energy_above_hull_meV_per_atom": 0, "magnetic_order": "none"}, "notes_on_the_results": {"notes": ["Its heat of solution on P is −1.98 eV, counted from Si (space group Fd-3m), so dissolving it gives off heat. That is for the growth of the host that favours the solute most, with a chemical potential, counted from the element at 0 K, of −2.75 eV for P, in equilibrium with solid NbV₂P from Alexandria and solid Nb₃P from the Materials Project. The heat would be 1.73 eV on V and 2.04 eV on Nb, in the growth that favours each. So those differences needn't be site preferences. The Si prefers the site of P to that of V by 4.30 eV where the host is grown poorest in P, the site of P to that of V by 2.57 eV where it is poorest in V, and the site of P to that of V by 2.15 eV where it is poorest in Nb. At saturation the heat on P is −0.07 eV, with chemical potentials, counted from the elements at 0 K, of −0.42 eV for Si and −1.26 eV for P, in equilibrium with solid NbVSi from OQMD. That heat depends on how stable solid NbVSi really is, for which only a predicted structure was used. With little or no cost even then, it may dissolve far beyond the dilute limit, or form a compound that isn't listed.", "With the Si on P, relaxing moves the nearest atoms: 4 V by 0.03 Å outwards on average; 5 Nb by 0.01 Å outwards on average. The Si stays on the site, and as nearest neighbours has 4 V at 2.41 to 2.51 Å and 5 Nb at 2.59 to 2.75 Å. By the cell's stress and the host's bulk modulus, each atom of Si would swell the crystal by 2.1 Å³, or 15% of a mean atom's volume. This state has no moments, and no run started with one on the solute.", "On V the Si would change the volume by +0.1 Å³, and has 4 P at 2.47 to 2.52 Å, 2 V at 2.50 Å and 4 Nb at 2.75 to 2.79 Å. On Nb it would change the volume by +1.1 Å³, ends 0.58 Å off the site, and has 5 P at 2.43 to 2.90 Å, 3 V at 2.53 to 2.73 Å and 2 Nb at 2.72 Å.", "No site between the atoms was calculated. Each cell was relaxed again after the Si had been pushed 0.3 Å off its place, so that no symmetry could hold it. That gained no more than 0.02 eV. A lower form may still have been missed. Zero-point motion and the entropy of vibrations are left out."]}, "run_times": {"this_property": ["Choice of a supercell: 3 s on 16 vCPUs (AMD EPYC).", "r²SCAN single point, 9 runs: from 11 s (12 atoms, 864 k-points) to 1.9 min (48 atoms, 6×6×6 k-mesh) on 16 vCPUs (AMD EPYC), summing to 8.6 min.", "r²SCAN relaxation in a fixed cell, 9 runs (48 atoms, 3×3×3 k-mesh): from 26 s (3 steps) to 54 s (6 steps) on 16 vCPUs (AMD EPYC), summing to 6.1 min.", "Together these used 3.9 vCPU-hours.", "Its runs, timed or not, include those on the perfect crystal, but not any shared ones behind its elements' energies and its competing phases."]}}